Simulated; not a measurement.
{"material": "amorphous Zr₅₀B₃₁Al₁₉", "nominal_atomic_percent": {"Al": 19.0, "B": 31.0, "Zr": 50.0}, "how_its_cells_were_made": "The learned potential PET-MAD-S 1.6 cooled 6 melts of about 100 atoms (starting temperature 3600 to 3900 K) at 99 to 110 K/ps, with its pressure corrected to DFT's, to 45% of their starting temperature, and then to 300 K in a few ps. VASP, in r²SCAN at one k-point, without spin, then relaxed each glass's atoms and volume at 0 K. So fast a quench leaves more disorder than a real glass has, and the composition may really crystallise or unmix.", "cell": "Number 1 of 6. One cell's values scatter about the glass's.", "atoms_in_the_cell": {"Al": 19, "B": 31, "Zr": 50}, "structure": {"method": "A learned potential's quench, relaxed in r²SCAN by VASP.", "cubic_cell_side_angstrom": 11.809, "positions_angstrom": {"Al": [[4.2, 11.53, 1.6], [3.33, 1.61, 11.72], [4.81, 7.96, 7.22], [0.88, 5.19, 2.39], [8.54, 0.96, 9.37], [8.57, 10.24, 6.23], [4.07, 7.39, 4.75], [3.27, 0.48, 7.56], [11.16, 11.12, 11.2], [5.72, 1.36, 8.5], [10.85, 3.28, 1.27], [1.05, 10.63, 7.21], [8.97, 6.16, 6.86], [9.12, 0.76, 0.35], [5.42, 11.57, 6.46], [3.98, 8.98, 2.57], [11.24, 5.48, 11.69], [7.41, 8.04, 6.58], [10.17, 10.83, 2.19]], "B": [[1.03, 0.93, 3.81], [10.08, 1.95, 5.23], [3.58, 0.73, 5.32], [3.62, 11.36, 10.88], [6.83, 8.05, 10.46], [3.46, 7.97, 10.6], [5.25, 3.56, 4.15], [5.43, 4.3, 1.15], [4.97, 4.46, 7.92], [2.18, 0.11, 4.63], [8.08, 6.18, 4.24], [11.11, 9.24, 10.11], [5.08, 7.95, 9.69], [0.72, 4.0, 7.84], [10.87, 7.48, 3.91], [11.18, 9.16, 3.53], [6.97, 2.2, 10.08], [11.57, 8.74, 8.42], [4.05, 3.33, 1.11], [5.05, 3.22, 2.5], [8.44, 8.26, 1.38], [0.97, 5.76, 8.05], [8.05, 11.28, 4.18], [9.64, 6.63, 4.8], [7.05, 8.23, 0.4], [11.51, 7.06, 7.88], [0.8, 9.87, 9.36], [1.14, 4.74, 9.47], [6.77, 3.08, 4.99], [3.89, 0.8, 9.72], [6.86, 4.6, 0.35]], "Zr": [[10.48, 5.05, 8.89], [3.45, 6.0, 9.12], [8.44, 6.4, 11.59], [3.25, 10.07, 5.54], [9.85, 5.72, 2.58], [4.71, 2.65, 6.27], [1.37, 10.45, 2.96], [2.79, 2.96, 8.85], [7.15, 4.32, 2.81], [0.88, 7.34, 10.03], [0.53, 0.96, 1.39], [8.79, 8.68, 3.83], [5.87, 0.99, 3.87], [6.37, 2.01, 1.0], [10.96, 8.65, 6.03], [10.45, 2.36, 7.48], [8.59, 9.8, 11.13], [5.23, 6.46, 11.75], [7.11, 10.54, 1.93], [6.44, 7.26, 2.54], [2.05, 4.09, 11.75], [11.44, 2.51, 10.29], [6.72, 9.93, 8.64], [6.15, 9.62, 4.69], [3.39, 9.78, 8.97], [6.7, 6.29, 8.73], [5.99, 0.12, 10.86], [11.66, 5.6, 5.75], [9.03, 4.08, 5.19], [8.91, 1.63, 3.1], [3.05, 2.09, 3.2], [10.38, 10.93, 8.36], [10.87, 11.57, 4.94], [8.71, 3.42, 11.16], [5.25, 3.64, 10.48], [9.35, 7.93, 9.05], [5.06, 9.42, 11.62], [1.94, 9.88, 11.76], [3.77, 5.22, 2.9], [2.36, 7.12, 0.87], [1.36, 1.91, 6.25], [1.84, 7.76, 6.98], [1.51, 0.38, 9.69], [7.89, 1.08, 6.23], [7.48, 3.55, 7.98], [6.05, 5.52, 5.64], [2.74, 4.89, 6.19], [1.4, 7.64, 3.8], [10.98, 8.24, 1.09], [11.7, 3.0, 3.91]]}}, "density": {"method": "The volume that VASP's r²SCAN gave after the learned potential's quench.", "known_error": "Against 31 measured amorphous metals it was 3% high on average, and its root-mean-square error in a change was 9%.", "g_per_cm3": 5.45}, "resistivity": {"method": "Calculated by the Kubo–Greenwood formula, in r²SCAN without spin, by our plane-wave PAW DFT code, at 500 eV on a shifted 3×3×3 mesh. The formula's delta function is broadened to a half-width of 0.1 eV at 1/e of its height. The conductivity is averaged over the axes. The structure is VASP's relaxed one, with no thermal motion, so the temperature enters only by the Fermi function. Spin–orbit coupling, localisation beyond the cell, and a real sample's impurities, voids and surfaces are left out.", "known_error": "It narrowly missed our bar on 93 measured amorphous metals with under 40% of Mn, Fe and Co. It was about 10% low on average, and the root-mean-square error of the logarithm was 26% (32% among films), against 53% for one constant. By a split made afterwards, the 71 that are based on transition metals give 21% against 28%, with 83% of clearly different pairs in the right order, where our bar is 85%. All ten that measure over 300 µΩ cm came out at 0.4 to 0.7 of that. Only one of the 93 held nitrogen, and none was a boride or phosphide of an early transition metal.", "cautions": ["Some of these results are doubtful; see the notes after them."], "at_300_k_microohm_cm": 238.0, "at_other_broadenings_microohm_cm": {"0.05 eV": 272.0, "0.2 eV": 217.0, "0.4 eV": 205.0}, "notes_on_the_results": {"cautions": ["In this cell, the program found no broadening at which the conductivity is level at 300 K.", "The ten checked alloys that were calculated at over 200 µΩ cm came out at 0.5 to 1.4 of their measured values, and mostly too low."]}}, "density_of_states": {"method": "Our sums over the same levels, in r²SCAN without spin, by our plane-wave PAW DFT code, each broadened by exp(−x²/s²) with s = 0.15 eV, and counting both spins.", "known_error": "It wasn't checked against measurements. A measured Sommerfeld coefficient is larger than the bare one, by the electrons' coupling to vibrations and spins.", "at_the_fermi_level_per_ev_and_atom": 0.52}, "run_times": ["r²SCAN ground state and Kubo–Greenwood sums in our DFT code (100 atoms): 140 s on 16 vCPUs (AMD EPYC)."]}